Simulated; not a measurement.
{"formula": "BaGeO3", "space_group": "P2_12_12_1", "property": "relaxed structure and formation energy", "method": {"name": "r²SCAN", "program": "dft", "known_error": "On oxides and halides in our tests, it missed measured formation enthalpies by 0.07 eV per atom and volumes by 1% on average. Its competing phases and elements may have used one too. Put on one zero, their energies agreed within 0.13 meV per atom in nine of ten, but about one magnetic run in fifty ended in another state."}, "notes": ["A learned potential took the relaxation's first steps, and DFT finished it. No distortion of lower symmetry was looked for, except any that an order of spins or orbitals brings, so the crystal may be unstable against one.", "The hull is built from a list of measured and predicted phases of these elements, in the same method. Most of those were relaxed by a learned potential and then loosely by DFT, which in a few left the potential's cell as it was.", "A label such as O1 counts that element's sites, in the structure's order.", "The formation energy is relative to bcc Ba, diamond Ge and O₂ molecules.", "A real form can lie above another if it is made at high pressure or temperature. DFT can also misrank two forms, as r²SCAN puts rutile above anatase, and hcp Co above bcc.", "The gap in r²SCAN is typically 20 to 30% too narrow, by our tests."], "values": {"formation_energy_eV_per_atom": -2.487, "energy_above_hull_meV_per_atom": 15, "cohesive_energy_eV_per_atom": 5.37, "band_gap_eV": 4.38, "gap_is_direct": false, "least_direct_gap_eV": 4.48, "density_g_per_cm3": 5.02, "volume_Å3_per_atom": 17.07, "magnetic_order": "none", "dimensions_of_bonding": 3, "is_polar": false, "nearest_neighbours_Å": {"Ge–O": 1.72, "Ba–O": 2.65}, "neighbours": {"Ba": "8 O at 2.65 to 3.26 Å [2 more O at 3.87 to 3.90 Å]", "Ge": "4 O (2 at 1.72, 1 at 1.80 and 1 at 1.81 Å) [GeO₄ tetrahedron, angles 96 to 122°]", "O1": "2 Ge at 1.80 and 1.81 Å (118° apart) and 2 Ba at 2.94 and 3.26 Å", "O2": "1 Ge at 1.72 Å and 3 Ba (1 at 2.65, 1 at 2.75 and 1 at 2.97 Å)", "O3": "1 Ge at 1.72 Å and 3 Ba (1 at 2.65, 1 at 2.84 and 1 at 2.99 Å)"}, "shortest_distances_of_other_pairs_Å": {"Ge–Ge": 3.1, "Ba–Ge": 3.52}, "lowest_mixture_of_other_formulas": [{"formula": "Ba2GeO4", "space_group": "P2_1/c", "share_of_atoms": 0.6, "formation_energy_eV_per_atom": -2.717, "structure_is_from": "the Materials Project"}, {"formula": "BaGe4O9", "space_group": "P321", "share_of_atoms": 0.4, "formation_energy_eV_per_atom": -2.097, "structure_is_from": "the Materials Project"}], "energy_above_that_mixture_meV_per_atom": -18}, "measured": ["Measured on BaGeO3 (hexagonal): density 4.73 g/cm³."], "structure": {"cell": {"a": 4.625, "b": 5.735, "c": 12.875}, "sites": [["Ba", "4a", 0.2237, 0.1828, 0.3606], ["Ge", "4a", 0.1742, 0.8074, 0.5762], ["O", "4a", 0.2099, 0.2865, 0.9492], ["O", "4a", 0.2368, 0.1026, 0.5884], ["O", "4a", 0.2443, 0.6156, 0.6757]], "relaxed_in": "r²SCAN", "before_relaxation": {"source": "a calculated one from the Materials Project", "space_group": "P2_12_12_1", "cell": {"a": 4.642, "b": 5.752, "c": 12.947}, "sites": [["Ba", "4a", 0.2259, 0.1811, 0.3606], ["Ge", "4a", 0.1762, 0.8077, 0.5758], ["O", "4a", 0.2074, 0.2867, 0.9494], ["O", "4a", 0.2384, 0.1027, 0.5877], ["O", "4a", 0.2461, 0.6166, 0.6754]]}}, "notes_on_the_results": {"notes": ["Through its 8 O, Ba shares edges with 4 Ba and 3 Ge, and corners with 6 Ba and 4 Ge. Through its 4 O, Ge shares edges with 3 Ba, and corners with 4 Ba and 2 Ge (Ge–O–Ge 118°).", "The crystal lies 15 meV per atom above another structure of this formula, one from OQMD in space group C2/c. That structure has a formation energy of −2.502 eV per atom and 18.3 Å³ per atom, and is listed with 30 atoms in its primitive cell. On its own mesh of k-points, that structure's gap is 4.3 eV in r²SCAN.", "The relaxed crystal is itself among the listed phases, one from the Materials Project, and the Materials Project or the COD lists a sample in its space group.", "No moments survive from a start with parallel spins.", "The band gap is indirect, from the zone-boundary point k = (0.5, 0, 0.5) to Γ. The least direct gap lies at Γ. Here k is in the reciprocal axes of the conventional cell."]}, "run_times": {"relaxation_and_ground_state": ["r²SCAN single point, 2 runs (20 atoms): 33 s (24 k-points, spin-polarised) and 40 s (120 k-points) on 4 vCPUs (Intel Xeon).", "r²SCAN relaxation (20 atoms, 24 k-points, 5 steps): 30 s on 4 vCPUs (Intel Xeon).", "r²SCAN single point with band energies, 3 runs (20 atoms, 24 k-points): from 14 s (bands at 19 k-points) to 32 s (bands at 72 k-points) on 4 vCPUs (AMD EPYC), summing to 64 s.", "Together these used 11 vCPU-minutes."]}}